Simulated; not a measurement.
{"formula": "La2Fe2O3S2", "space_group": "I4/mmm", "property": "electronic permittivity and Born charges", "method": {"name": "HSE06 perturbation theory, with the ions held, on the structure from r²SCAN, in its magnetic order and averaged over that order's domains", "program": "dft", "known_error": "In our tests of HSE06 on 15 magnetic insulators, beside four in which it gave no value or didn't finish, the electronic permittivity was typically 6% from the measured one, and no crystal's mean error was much over 10%, except in two compounds of Eu, whose values were 20 and 51% too high."}, "notes": ["The indices and the reflectance, at normal incidence, hold well below the gap and above the vibrations, and the polarisability is by Clausius and Mossotti's relation. A single permittivity is a mean over directions, and the single index and the reflectance follow from the mean electronic permittivity. The principal indices are listed lowest first, and the birefringence is their spread.", "Tensors have x along a and y in the plane of a and b, and a Born tensor is that of the atom at its site's listed position, with a row for each direction of the field. An element's sites are numbered in the structure's order.", "The structure's stability wasn't tested in HSE06.", "The remaining notes are on the crystal's structure and ground state.", "r²SCAN can choose the wrong magnetic order, or give one to a crystal that really has none.", "r²SCAN puts the magnetic metals Cr, Fe and Co too low in energy beside many of their compounds, so this crystal's energy above the hull may be too high."], "caution": "Some of these results are doubtful; see the notes after them.", "structure": {"cell": {"a": 4.027, "c": 18.016}, "sites": [["La", "4e", 0, 0, 0.1809], ["Fe", "4c", 0, 0.5, 0], ["O", "2a", 0, 0, 0], ["O", "4d", 0, 0.5, 0.25], ["S", "4e", 0, 0, 0.408]], "relaxed_in": "r²SCAN", "starting_structure": "a calculated one from the Open Quantum Materials Database"}, "values": {"electronic_permittivity": 5.56, "refractive_index": 2.36, "principal_refractive_indices": [2.269, 2.401, 2.401], "birefringence": 0.132, "reflectance_below_the_gap": 0.163, "electronic_polarisability_Å3_per_formula_unit": 21.0, "electronic_permittivity_tensor": [[5.76, 0, 0], [0, 5.76, 0], [0, 0, 5.15]], "born_charges_e": [{"site": "La", "mean": 4.4, "tensor": [[4.41, 0, 0], [0, 4.41, 0], [0, 0, 4.38]]}, {"site": "Fe", "mean": 2.2, "tensor": [[2.65, 0, 0], [0, 2.62, 0], [0, 0, 1.32]]}, {"site": "O1", "mean": -2.75, "tensor": [[-3.4, 0, 0], [0, -3.4, 0], [0, 0, -1.45]]}, {"site": "O2", "mean": -3.0, "tensor": [[-2.99, 0, 0], [0, -2.99, 0], [0, 0, -3.04]]}, {"site": "S", "mean": -2.22, "tensor": [[-2.36, 0, 0], [0, -2.36, 0], [0, 0, -1.93]]}]}, "ground_state": {"method": "r²SCAN", "program": "dft", "energy_above_hull_meV_per_atom": 30, "magnetic_order": "antiferromagnetic"}, "notes_on_the_results": {"notes": ["Where the gap without exact exchange is narrow or closed, as it is here, HSE06's electronic permittivity can be far off.", "The remaining notes are on the crystal's structure and ground state.", "Without a U, the gap in r²SCAN of a compound with moments on an open d shell can be several times too narrow."]}, "run_times": {"this_property": ["HSE06 single point (36 atoms, 18 k-points, spin-polarised): 1.8 min on 16 vCPUs (AMD EPYC).", "HSE06 DFPT permittivity and Born charges with their ground state (36 atoms, 18 k-points, spin-polarised): 55 min on 32 vCPUs (AMD EPYC).", "Together these used 30 vCPU-hours."]}}